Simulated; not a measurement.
{"formula": "MgCd3S4", "space_group": "P-43m", "property": "point defect", "of": {"defect": "Cd vacancy"}, "method": {"name": "r²SCAN+rVV10 supercell at one k-point, searched from several starting structures in PBEsol, corrected for its size, and set against HSE06's band edges", "program": "VASP 6.6.1, with our DFT code for the band edges and the permittivity, and pydefect 0.10.1 for the correction", "known_error": "This sort of defect wasn't checked systematically, but donors' levels deeper than 0.1 eV were 0.4 eV from measured ones on average, and anion vacancies' 0.6 eV, and localised holes were up to 0.8 eV too deep; formation energies were 0.5 eV off for Schottky and Frenkel pairs, nearly all in halides, and a like calculation of neutral oxygen vacancies was 0.8 eV off."}, "notes": ["Charges from +4 to −2 were calculated, in a supercell of 48 atoms whose images lie 10.0 Å apart. There, at one mean-value k-point, away from Γ, VASP relaxed 43 defect structures with PBEsol, and then, with r²SCAN+rVV10, the best at each charge that the defect held. A relaxation stops, often at its first step in the second functional, once it is predicted to gain under 4 meV more in the first or 8 meV in the second, and that gain is counted. One that runs out of steps may have up to 50 meV left. The size correction (after Kumagai and Oba) uses a static permittivity of 8.1.", "The remaining notes are on the crystal's structure and ground state.", "The gap in r²SCAN+rVV10 is typically 20 to 30% too narrow, by our tests."], "caution": "Some of these results are doubtful; see the notes after them.", "values": {"host_band_gap_eV": 2.7, "stable_charges": [4, 2, -1, -2], "further_charges_may_be_stable": true, "transition_levels": [{"charges": "+4/+2", "above_valence_band_eV": 0.0, "below_conduction_band_eV": 2.7}, {"charges": "+2/-1", "above_valence_band_eV": null, "below_conduction_band_eV": null}, {"charges": "-1/-2", "above_valence_band_eV": 1.53, "below_conduction_band_eV": 1.16, "kind": "hole localised at the defect"}], "formation_energy_with_fermi_level_at_valence_band_top_eV": {"+4": 1.37, "+3": 1.39, "+2": 1.37, "0": 2.96, "-1": 3.66, "-2": 5.19}, "formation_energy_with_fermi_level_in_mid_gap_eV": 2.31, "growth_for_these_energies": {"favours_the_defect": "most", "chemical_potentials_from_elements_at_0_K_eV": {"Cd": -1.56}, "in_equilibrium_with": ["the phases into which the crystal would decompose, in its place", "solid CdS from the Materials Project", "solid MgS from the Materials Project", "solid MgS₂ (structure by analogy)"]}, "opposite_growth": {"chemical_potentials_from_elements_at_0_K_eV": {"Cd": 0.0}, "in_equilibrium_with": ["the phases into which the crystal would decompose, in its place", "elemental Cd"], "adds_to_formation_energy_eV": 1.56}, "unpaired_electrons": {"+4": 0, "+2": 0, "-1": 1, "-2": 0}, "capture_of_a_carrier": {"charge_before": -1, "captures": "electron", "zero_phonon_line_eV": 1.16, "relaxation_energy_eV": 0.57, "mean_phonon_energy_meV": 23, "huang_rhys_factor": 24.3, "classical_barrier_to_nonradiative_capture_eV": 0.16, "emission_peak_if_radiative_eV": 0.6, "emission_width_at_300_K_eV": 0.42}}, "structure": {"cell": {"a": 5.798}, "sites": [["Mg", "1a", 0, 0, 0], ["Cd", "3c", 0, 0.5, 0.5], ["S", "4e", 0.2435, 0.2435, 0.2435]], "relaxed_in": "r²SCAN+rVV10", "starting_structure": "a calculated one from the Alexandria database"}, "ground_state": {"method": "r²SCAN+rVV10", "program": "our DFT code", "energy_above_hull_meV_per_atom": 17, "magnetic_order": "none"}, "notes_on_the_results": {"notes": ["Aligned by the mean electrostatic potential, HSE06's valence-band top lies 0.38 eV below r²SCAN+rVV10's, and its conduction-band bottom 0.22 eV above r²SCAN+rVV10's, whose gap is 2.09 eV with the supercell's settings. Unless it is said below, a deep level stays put while those edges move, so its depth changes by that edge's shift.", "The level (+4/+2) takes more than one electron at once, but there the charge +3 lies 0.02 eV higher, so near that a negative U isn't shown. The level (+2/−1) isn't settled, since if the localised hole comes out too deep, it comes out too near the valence band. The crossing (+2/−2) doesn't depend on that, and lies 0.96 eV above the valence-band top. At the level (−1/−2) the hole is localised on a single S (one with 2 Cd and 1 Mg neighbours). Its energy is taken from the orbital that it empties, in the distorted cell with that orbital filled, since r²SCAN would spread it out, and moves with the valence-band top from r²SCAN to HSE06.", "At a charge of −2, its 4 nearest S (at first 2.53 Å away) move about 0.15 Å inwards. At a charge of +2, one S atom nearby moves 2.3 Å, into the empty site, and then has 2 S at 2.10 Å. At a charge of +4, one S atom nearby moves 2.2 Å, into the empty site, and then has 2 S at 1.99 to 2.12 Å, while one other S atom moves 2.2 Å towards the site, and 4 atoms have between them formed 3 S–S bonds of 1.99 to 2.12 Å. At a charge of −1 the defect has the localised hole. 76% of its orbital is on one S. The S's bond to Mg, of 2.38 Å, lengthens by 0.10 Å, and its 2 bonds to Cd, of 2.47 Å, lengthen by 0.11 Å. The S moves 0.38 Å relative to those neighbours.", "At a charge of 0 it or the atoms near it can rearrange, but the best such structure that was found misses being stable by 0.06 eV where it comes nearest: one S atom nearby moves 1.0 Å towards the site, and then has 1 S at 2.11 Å and 1 Mg at 2.53 Å, while one other S atom moves 1.0 Å towards the site.", "These energies put the crystal 17 meV per atom above its competing phases of other formulas, which is within the functional's error, so it is taken as level with them, which narrows the chemical potentials' range or fixes them.", "At a charge of −1 the defect can capture an electron from the conduction-band bottom, which frees 1.16 eV. The atoms then move, by 4.9 amu^½ Å in mass-weighted distance, and give 0.57 eV to phonons, so the emission peaks at 0.60 eV. Of that relaxation, 0.15 eV is the correction for the cell's size, mostly for the ions' polarisation beyond it. The motion and its forces are only those within the cell. By the forces that set off that motion, the phonons' mean energy is 23 meV, and so the Huang–Rhys factor is 24. That makes the band 0.27 eV wide at half its height in the cold, and 0.42 eV at 300 K. The two states' parabolas cross 0.16 eV up, which is the classical barrier to capture without light. Any error in HSE06's gap passes into these energies. Stiff modes rule the phonons' mean energy, so the Huang–Rhys factor is a lower bound. In our tests in GaN, this method's emission peaks were 0.15 to 0.9 eV too low.", "At a charge of 0 or above, the vacancy's holes can bond the anions around it in many ways. So further starting structures brought those anions together, or moved one towards the empty site. The most promising new structures, if any, were also relaxed in r²SCAN+rVV10, and count where it finds them clearly lower. A still lower one isn't ruled out. That near the valence-band top, and at so high a charge, (+4/+2) may not lie in the gap at all, given the error of the correction for the cell's size.", "These numbers aren't settled, and are only for information. Counted from the valence-band top, the runs put the level (+2/−1) at 0.76 eV.", "With the Fermi level less than 0.10 eV below the conduction-band bottom its energy is below zero, so it would form until it had pushed the Fermi level back.", "The size correction reaches 2.4 eV, so the energy at a charge of +4 is less sure. The level (+4/+2) lies inside r²SCAN's own valence band, and would leave the gap if it moved with that edge to HSE06's. Only the nearest neighbours are listed, so longer bonds may be left out. HSE06 often makes so wide a gap too narrow, by a few tenths of an eV or, in the widest, by over 2 eV, so levels may lie further from one edge or both than is given, and one just inside the true gap may be missed. The edges' error also passes into the formation energies of charged states, and of those with a shallow or localised carrier."]}, "run_times": {"this_property": ["Our DFT code, r²SCAN single point, 2 runs (8 atoms): 6 s (54 k-points) and 8 s (256 k-points) on 4 vCPUs (AMD EPYC).", "Our DFT code, r²SCAN single point with band energies, 3 runs (8 atoms): from 7 s (54 k-points, bands at 2 k-points) to 9 s (54 k-points, bands at 19 k-points) on 4 vCPUs (AMD EPYC), summing to 24 s.", "Our DFT code, HSE06 single point (8 atoms, 54 k-points): 14 s on 16 vCPUs (AMD EPYC).", "Our DFT code, r²SCAN DFPT Γ-point phonons, permittivity and Born charges with their ground state (8 atoms, 5×5×5 k-mesh, further k-points of its own for the field's response): 25 s on 16 vCPUs (AMD EPYC).", "pydefect, finite-size charge corrections, 48 runs: 2 to 3 s each on 4 vCPUs, summing to 1.8 min.", "Its runs, timed or not, include those on the perfect crystal, and any on an element, but not those behind its hull of competing phases."]}}